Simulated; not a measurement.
{"property": "energy of a planar fault in a random alloy", "host": "AlN", "host_structure": "wurtzite", "alloy": "Al(1−x)Sc(x)N at x = 0.333", "fault": "I2 stacking fault on (0 0 0 1)", "series": ["The I2 stacking fault on (0 0 0 1) in wurtzite Al(1−x)Sc(x)N"], "definition": "The energy is the excess over the same cell before it slips, for each unit of area. It's the mean over six planes, each slipped in turn in its three directions, with no atoms changing places, and so with no segregation. The alloy is taken as random, in the host's structure, and needn't be stable so.", "method": "r²SCAN, with plane waves and PAW, in a leaning periodic cell of 144 atoms with no vacuum, and one fault in its 15 Å. The cell is a special quasirandom one of our own making, with as many guests in each plane, annealed so that their pairs, and the changes in those on slipping, are near a random alloy's. Its volume and c/a and atoms were relaxed. After each slip the atoms and the cell's height relaxed again. The plane waves faded out smoothly about a cutoff of 510 eV, with Gaussian smearing of 0.02 eV, and energies are taken to zero width. It was relaxed on 2×2×1 k-points, and its energy is on 3×3×2. The DFT code's search for lower electronic states ran on each final structure, and included magnetic ones. HSE06 and PBEsol repeated every slip as single points on r²SCAN's structures, at 480 and 480 eV. The structures were scaled by 1.002 for PBEsol, which brings the pure host to that functional's own volume. HSE06 took the coarser mesh, and its energies add r²SCAN's change from that to the finer one. There is no spin–orbit coupling, and no vibration or temperature. r²SCAN took 3 such cells, from different seeds, and the energy is their mean. The other methods took the first alone, and add r²SCAN's change from that to the mean. The details below are the first's.", "known_errors": "The changes from the pure host missed their check against six measured alloys, of Cu, Ag, Ni and Ge. All fell, as measured, but five fell too far, and the median error was 91% (19 mJ/m²). In Cu that can take the energy below zero, where the measured ones stay positive. The one semiconductor was GeSi, whose measured change is within its own error. Real alloys needn't be random. Denser k-meshes moved three metallic alloys' energies by about 2 mJ/m² or less, which is up to a third of a small one. Six pure metals in this short cell were within 3 mJ/m² of their own records, which is 16% for Ag. Dilute cells from different seeds can be alike, and then understate the error.", "doubts": ["Some of these results are doubtful; see the notes after them."], "fault_energy_mJ_per_m2": {"r2SCAN": 503, "HSE06": 534, "PBEsol": 504}, "agreement": "The methods agree on the sign. They span 31, or 6% of their mean size.", "by_cell_r2SCAN_mJ_per_m2": [498, 499, 513], "by_slip_mJ_per_m2": {"r2SCAN": [451, 484, 474, 533, 508, 500, 516, 512, 523, 488, 478, 457, 507, 490, 478, 524, 519, 523], "HSE06": [481, 516, 505, 563, 539, 528, 546, 543, 554, 519, 510, 488, 537, 520, 506, 555, 550, 553], "PBEsol": [457, 486, 479, 535, 511, 501, 516, 513, 517, 492, 485, 466, 500, 487, 480, 520, 516, 515]}, "standard_deviation_of_single_slips_r2SCAN_mJ_per_m2": 24.2, "at_the_fault_r2SCAN": {"on_the_coarser_mesh_mJ_per_m2": 498, "expansion_along_the_normal_ang": 0.222, "bonds_across_a_plane": {"Al–N": {"count": 24.0, "mean_ang": 1.927}, "N–Sc": {"count": 12.0, "mean_ang": 2.089}}}, "before_the_slip_r2SCAN": {"a_ang": 3.265, "c_ang": 5.006, "a_over_the_host's": 1.0508, "bonds_in_the_cell": {"Al–N": {"count": 192.0, "mean_ang": 1.911}, "N–Sc": {"count": 96.0, "mean_ang": 2.081}}, "mean_bader_charges_e": {"Al": 2.49, "Sc": 1.89, "N": -2.29}, "cell_ang": [[9.795, -5.655, 0.0], [0.0, 11.311, 0.0], [0.0, 0.0, 15.018]], "atoms_ang": ["Al 1.704 0.943 0.273", "Sc 3.134 3.713 0.282", "Al 4.931 0.822 0.341", "Sc 6.554 3.619 0.110", "Al 8.174 0.881 0.307", "Al 0.035 9.333 0.328", "Al 1.559 6.659 0.291", "Al 3.294 -1.877 0.276", "Sc 4.844 6.735 0.261", "Al 6.546 -1.821 0.316", "Sc 8.209 -4.636 0.108", "Al -0.004 3.880 0.294", "N 1.733 1.016 2.136", "N 3.093 3.726 2.458", "N 4.933 0.869 2.357", "N 6.508 3.550 2.171", "N 8.168 0.906 2.218", "N 0.018 9.236 2.218", "N 1.652 6.611 2.216", "N 3.451 -1.974 2.155", "N 4.909 6.761 2.437", "N 6.577 -1.837 2.222", "N 8.058 -4.592 2.156", "N -0.028 3.980 2.204", "Al 3.254 1.825 2.807", "Sc 4.918 4.691 2.746", "Al 6.604 1.807 2.811", "Sc 8.138 4.706 2.651", "Al -0.009 7.443 2.774", "Sc 1.723 -0.970 2.645", "Al 3.220 7.584 2.814", "Al 4.956 -1.058 2.805", "Al 6.573 -3.650 2.817", "Al 8.149 -0.908 2.800", "Sc 0.020 1.986 2.741", "Al 1.526 4.804 2.851", "N 3.128 1.743 4.696", "N 5.028 4.662 4.843", "N 6.727 1.927 4.733", "N 8.114 4.836 4.709", "N -0.025 7.416 4.646", "N 1.734 -0.888 4.751", "N 3.065 7.633 4.701", "N 4.924 -1.209 4.718", "N 6.728 -3.654 4.715", "N 8.128 -0.950 4.742", "N 0.005 1.909 4.845", "N 1.412 4.814 4.799", "Al 1.571 0.903 5.325", "Sc 3.181 3.739 5.119", "Sc 4.935 0.853 5.106", "Al 6.651 3.780 5.268", "Al 8.249 0.888 5.269", "Sc -0.001 9.408 5.237", "Al 1.552 6.660 5.284", "Al 3.233 -1.882 5.326", "Sc 4.920 6.729 5.154", "Al 6.586 -1.900 5.340", "Al 8.184 -4.681 5.310", "Al -0.095 3.762 5.365", "N 1.467 0.840 7.223", "N 3.228 3.729 7.197", "N 4.924 0.823 7.156", "N 6.729 3.802 7.147", "N 8.382 0.847 7.165", "N -0.026 9.428 7.340", "N 1.644 6.808 7.171", "N 3.227 -1.825 7.273", "N 4.897 6.803 7.287", "N 6.552 -1.878 7.296", "N 8.116 -4.752 7.219", "N -0.132 3.653 7.320", "Sc 3.223 1.788 7.812", "Sc 4.967 4.726 7.646", "Sc 6.631 1.842 7.717", "Al 8.189 4.734 7.840", "Al 0.035 7.581 7.807", "Al 1.549 -0.954 7.820", "Al 3.242 7.632 7.757", "Al 4.890 -0.953 7.725", "Al 6.580 -3.768 7.789", "Al 8.171 -0.923 7.790", "Al -0.091 1.775 7.774", "Sc 1.608 4.804 7.738", "N 3.235 1.862 9.981", "N 4.950 4.529 9.774", "N 6.562 1.922 9.832", "N 8.100 4.678 9.783", "N -0.008 7.578 9.705", "N 1.457 -0.896 9.748", "N 3.163 7.520 9.638", "N 4.874 -0.764 9.586", "N 6.668 -3.876 9.685", "N 8.188 -0.738 9.690", "N -0.050 1.687 9.679", "N 1.781 4.814 9.895", "Al 1.530 0.904 10.322", "Al 3.335 3.768 10.356", "Al 4.972 0.957 10.308", "Al 6.540 3.730 10.391", "Al 8.200 1.043 10.306", "Al -0.086 9.419 10.276", "Al 1.606 6.709 10.292", "Sc 3.236 -1.825 10.211", "Sc 4.881 6.541 10.250", "Sc 6.518 -1.854 10.145", "Al 8.175 -4.800 10.348", "Sc 0.010 3.714 10.144", "N 1.472 0.945 12.203", "N 3.407 3.844 12.278", "N 5.093 0.794 12.185", "N 6.517 3.755 12.393", "N 8.216 1.074 12.190", "N -0.160 9.383 12.180", "N 1.609 6.868 12.178", "N 3.377 -1.887 12.296", "N 4.866 6.599 12.408", "N 6.414 -1.976 12.208", "N 8.125 -4.738 12.342", "N -0.037 3.644 12.189", "Sc 3.324 1.812 12.643", "Al 4.918 4.746 12.876", "Al 6.577 1.803 12.780", "Al 8.160 4.679 12.820", "Al -0.040 7.606 12.805", "Sc 1.570 -0.998 12.820", "Al 3.238 7.610 12.824", "Al 4.943 -0.992 12.842", "Al 6.484 -3.748 12.795", "Sc 8.113 -0.937 12.747", "Al -0.005 1.895 12.814", "Sc 1.621 4.818 12.643", "N 3.358 1.696 14.764", "N 4.847 4.730 14.805", "N 6.538 1.601 14.685", "N 8.329 4.631 14.733", "N -0.052 7.529 14.734", "N 1.632 -0.956 14.944", "N 3.066 7.649 14.709", "N 4.911 -0.981 14.766", "N 6.519 -3.572 14.667", "N 8.162 -0.949 14.823", "N 0.212 2.032 14.742", "N 1.498 4.862 14.736"]}, "notes_on_the_results": {"doubts": ["A relaxation ended before it had converged."]}, "run_times": ["r²SCAN relaxation of the perfect crystal, in the DFT code (4 atoms): 10 s on 8 vCPUs (AMD EPYC).", "r²SCAN relaxation and single point of the perfect alloy, in the DFT code, 3 runs (144 atoms): 650 to 765 s each on 16 vCPUs (AMD EPYC, Intel Xeon).", "r²SCAN relaxation and single point of the alloy, slipped on one plane, in the DFT code, 54 runs (144 atoms): 368 to 1,818 s each on 16 vCPUs (AMD EPYC, Intel Xeon).", "HSE06 single points on r²SCAN's structures, in the DFT code (144 atoms): 5,587 s on 32 vCPUs (AMD EPYC).", "PBEsol search for the perfect crystal's volume, in the DFT code (4 atoms): 4 s on 8 vCPUs (AMD EPYC).", "PBEsol single points on r²SCAN's structures, in the DFT code, 19 runs (144 atoms): 111 to 354 s each on 16 vCPUs (AMD EPYC, AMD EPYC 9755, Intel Xeon)."]}